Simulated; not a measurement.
{"formula": "Ba2HgO2At2", "space_group": "C2/m", "property": "electric field gradients and quadrupole couplings", "method": {"name": "r²SCAN+rVV10", "program": "dft", "known_error": "These runs use's own PAW data, which differ from the ground state's."}, "notes": ["The gradients are for atoms at rest. Vzz is the tensor's principal value of largest size. A coupling is the size of eQVzz/h, for the isotope's tabulated quadrupole moment Q (Stone, IAEA, INDC(NDS)-0833, 2021).", "Spin–orbit coupling is left out, which can move the gradients at and beside Hg and At. In our tests it moved some heavy elements' by next to nothing, and Bi's in Bi₂Se₃ by over half.", "We haven't compared a gradient at Hg and At with measurement, so the known error doesn't cover it.", "The remaining notes are on the crystal's structure and ground state.", "Nearly all the compounds of At from which the hull is built are copies of like elements' compounds, so a missing competing phase is likelier than usual.", "Spin–orbit coupling, left out unless a result names it, is strong in At. In our r²SCAN tests it raised four astatides' formation energies by 0.2 eV per At atom, lowered KAtF₄'s by as much, and narrowed the astatides' gaps by up to 0.9 eV.", "The gap in r²SCAN+rVV10 is typically 20 to 30% too narrow, by our tests.", "With spin–orbit coupling a gap in r²SCAN+rVV10 is usually too narrow, so it needn't be nearer the real one than the gap without."], "caution": "Some of these results are doubtful; see the notes after them.", "values": {"sites": {"Ba": {"Vzz_1e21_V_per_m2": 9.86, "asymmetry": 0.86, "isotope": "137Ba", "quadrupole_coupling_size_MHz": 56.3, "highest_NQR_line_MHz": 31.4}, "Hg": {"Vzz_1e21_V_per_m2": -64.3, "asymmetry": 0.13, "Vzz_axis": "towards a neighbouring O", "isotope": "201Hg", "quadrupole_coupling_size_MHz": 602, "highest_NQR_line_MHz": 302}, "O": {"Vzz_1e21_V_per_m2": 12.8, "asymmetry": 0.01, "isotope": "17O", "quadrupole_coupling_size_MHz": 7.92, "highest_NQR_line_MHz": 2.38}, "At": {"Vzz_1e21_V_per_m2": 12.6, "asymmetry": 0.52}}}, "structure": {"cell": {"a": 12.586, "b": 4.457, "c": 8.971, "beta": 123.84}, "sites": [["Ba", "4i", 0.2028, 0, 0.7849], ["Hg", "2a", 0, 0, 0], ["O", "4i", 0.1803, 0, 0.0597], ["At", "4i", 0.4242, 0, 0.6423]], "relaxed_in": "r²SCAN+rVV10", "starting_structure": "a guess, made by putting other elements into another crystal's structure, with its cell estimated from like compounds, by learned potentials and a fit to DFT's volumes"}, "ground_state": {"method": "r²SCAN+rVV10", "program": "dft", "energy_above_hull_meV_per_atom": 0, "magnetic_order": "none"}, "notes_on_the_results": {"notes": ["Where the asymmetry is near 1, Vzz's sign and axis say little."]}, "run_times": {"this_property": ["r²SCAN+rVV10 single point with electric field gradients (7 atoms, 200 k-points): 37 s on 4 vCPUs (Intel Xeon)."]}}